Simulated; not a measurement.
{"formula": "WB2", "space_group": "P6_3/mmc", "property": "the elastic constants, and the bulk, shear and Young's moduli", "method": {"name": "small strains, starting from the crystal as relaxed in MS2", "program": "VASP 6.6.1", "run_in": "MS2", "as_run": ["VASP strained the relaxed crystal, in MS2."], "in_general": "The cell is strained slightly along each independent direction, its atoms are relaxed, and the elastic constants are read from the stresses, in the ground state's own method and magnetic order. The moduli are Hill's means for a dense polycrystal at 0 K. They say how a perfect crystal gives at first, and nothing of when it yields or breaks. Our DFT code, VASP or ABINIT gives the forces and stresses, and our own scripts fit the constants to them. Outside our DFT code they also relax the atoms, and they correct VASP's stress for its cutoff.", "caveats": ["This compound was long called W₂B₅, but is now known to be W₂B₄."]}, "notes": ["VASP strained the relaxed crystal, in MS2."], "structure": {"cell": {"a": 2.982, "c": 14.093}, "sites": [["W", "4f", "1/3", "2/3", 0.6343], ["B", "2b", 0, 0, 0.25], ["B", "2c", "1/3", "2/3", 0.25], ["B", "4f", "1/3", "2/3", 0.022]], "relaxed_in": "MS2", "starting_structure": "a calculated one from the Materials Project"}, "values": {"bulk_modulus_in_GPa": 341, "shear_modulus_in_GPa": 233, "Young's_modulus_in_GPa": 570}, "notes_on_the_results": {"notes": ["Elastic constants in GPa (atoms relaxed under strains of about 2%, x along a and y in the plane of a and b): C₁₁ = 634, C₁₂ = 154, C₁₃ = 206, C₃₃ = 677, C₄₄ = 234.", "A polycrystal, by Hill's mean: bulk modulus 341 GPa, shear modulus 233 GPa, Young's modulus 570 GPa, Poisson's ratio 0.22."]}, "run_times": {"this_calculation": ["The learned potential PET-OMat, finite-difference Hessian to precondition DFT's relaxation, 4 runs (12 atoms): 10 to 11 s each on 4 vCPUs (AMD EPYC), summing to 41 s.", "VASP, MS2 relaxation in a fixed cell for the elastic constants, 2 runs (12 atoms, 1,444 k-points, 3 steps): 3.7 to 8.8 min each on 16 vCPUs (AMD EPYC).", "VASP, MS2 relaxation in a fixed cell for the elastic constants, 2 runs (12 atoms, 1,444 k-points, 3 steps): 10 to 13 min each on 32 vCPUs (AMD EPYC).", "Together these used 16 vCPU-hours."]}}